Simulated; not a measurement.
{"formula": "Sc4Rh7Ge6", "space_group": "Im-3m", "property": "pair of antisites", "of": {"defect": "Ge and Rh on each other's sites", "charge": 0}, "method": {"name": "r²SCAN supercell, relaxed in a fixed cell", "program": "dft", "known_error": "It wasn't checked against measurement; in our tests larger cells changed it by up to 0.52 eV, and may change it by more where the two atoms aren't neighbours or leave their sites."}, "notes": ["Two nearby atoms of unlike elements, from among Ge, Rh and Sc, were exchanged in a supercell of 68 atoms that repeats every 11.5 Å, and all atoms were relaxed in the fixed cell.", "An element's sites are numbered in the order in which the structure lists them."], "structure": {"cell": {"a": 8.122}, "sites": [["Sc", "8c", 0.25, 0.25, 0.25], ["Rh", "2a", 0, 0, 0], ["Rh", "12d", 0.25, 0, 0.5], ["Ge", "12e", 0.3152, 0, 0]], "relaxed_in": "r²SCAN", "starting_structure": "a calculated one from the Materials Project"}, "values": {"energy_to_exchange_two_nearby_atoms_eV": 2.1}, "ground_state": {"method": "r²SCAN", "program": "dft", "energy_above_hull_meV_per_atom": 0, "magnetic_order": "none"}, "notes_on_the_results": {"notes": ["The cheapest pair is Ge–Rh2 (2.53 Å), whose exchange takes 2.10 eV.", "The mean distance to the atoms that were nearest to each site goes from 2.53 to 2.66 Å with Rh on Ge's site (4 Rh and 1 Ge, which end at 2.54 to 2.78 Å) and from 2.53 to 2.69 Å with Ge on Rh2's site (1 Rh and 3 Ge, which end at 2.54 to 2.77 Å).", "One Ge lies 6.3 Å away, about as far as the supercell reaches, yet its bond to one Ge, which is 5.1 Å from the defect, goes from 3.00 to 2.87 Å. So the distortion may be that of the defect and its copies together, and a lone one's may differ. A learned potential (PET-OMat) gave DFT its first guesses, and found no other low minimum by pushing the atoms around this pair, leaving aside any in which it goes back. Also relaxed: Ge–Rh1 (2.56 Å), 1.29 eV higher. That comparison is only on the relaxation's coarser k-points. Further pairs were relaxed only with that potential, which puts Rh2–Sc (2.87 Å), Ge–Sc (2.92 Å) and Rh1–Sc (3.52 Å) higher, though it can misrank them."]}, "run_times": {"this_property": ["The learned potential PET-OMat, relaxations of a supercell with an antisite pair (68 atoms, 5 defect positions): 31 s on 16 vCPUs (AMD EPYC).", "r²SCAN relaxation in a fixed cell, 3 runs (68 atoms, 16 k-points): from 43 s (4 steps) to 68 s (5 steps) on 16 vCPUs (AMD EPYC), summing to 2.8 min.", "r²SCAN single point, 5 runs (68 atoms): from 47 s (16 k-points, spin-polarised) to 2.9 min (5×5×5 k-mesh) on 16 vCPUs (AMD EPYC), summing to 7.8 min.", "r²SCAN single point, 2 runs (17 atoms): 10 s (4×4×4 k-mesh) and 26 s (500 k-points) on 4 vCPUs (AMD EPYC).", "Together these used 3.0 vCPU-hours.", "Its runs, timed or not, include those on the perfect crystal."]}}